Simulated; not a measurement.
{"formula": "La7AgMn8O24", "space_group": "Pm-3m", "property": "relaxed structure and formation energy", "method": {"name": "r²SCAN+U (U = 1.7 eV on Mn)", "program": "dft", "known_error": "On oxides and halides with a U in our tests, it missed measured formation enthalpies by 0.03 eV per atom and volumes by 1% on average. Its competing phases and elements may have used any of our builds. Put on one zero, their energies agreed within 0.13 meV per atom in nine of ten, but about one magnetic run in fifty ended in another state."}, "notes": ["The hull is built from a list of measured and predicted phases of these elements, in the same method. Most of those were relaxed by a learned potential and then loosely by DFT, which in a few left the potential's cell as it was.", "The energies of the metals with a U, and of O₂, F₂ and Cl₂, each have a shift that is fitted to measured formation enthalpies.", "The states at the Fermi level are averaged over about 0.1 eV.", "A label such as La1 counts that element's sites, in the structure's order.", "The formation energy is relative to fcc Ag, double hcp La, Mn's fitted energy and O₂'s fitted energy.", "Our list of phases has no other structure of this formula, so none was compared.", "r²SCAN+U can choose the wrong magnetic order, or give one to a crystal that really has none."], "caution": "Some of these results are doubtful; see the notes after them.", "structure": {"cell": {"a": 7.76}, "sites": [["Ag", "1a", 0, 0, 0], ["La", "1b", 0.5, 0.5, 0.5], ["La", "3c", 0, 0.5, 0.5], ["La", "3d", 0.5, 0, 0], ["Mn", "8g", 0.2487, 0.2487, 0.2487], ["O", "12i", 0, 0.2598, 0.2598], ["O", "12j", 0.5, 0.2519, 0.2519]], "relaxed_in": "r²SCAN+U (U = 1.7 eV on Mn)", "before_relaxation": {"source": "a calculated one from the Open Quantum Materials Database", "space_group": "Pm-3m", "cell": {"a": 7.771}, "sites": [["Ag", "1a", 0, 0, 0], ["La", "1b", 0.5, 0.5, 0.5], ["La", "3c", 0, 0.5, 0.5], ["La", "3d", 0.5, 0, 0], ["Mn", "8g", 0.249, 0.249, 0.249], ["O", "12i", 0, 0.2608, 0.2608], ["O", "12j", 0.5, 0.2524, 0.2524]]}}, "values": {"formation_energy_eV_per_atom": -2.789, "energy_above_hull_meV_per_atom": 27, "band_gap_eV": 0.0, "states_at_fermi_level_per_eV_per_atom": 0.08, "unenhanced_sommerfeld_coefficient_mJ_per_K2_per_mol_of_atoms": 0.18, "density_g_per_cm3": 6.77, "volume_Å3_per_atom": 11.68, "magnetic_order": "ferromagnetic", "kind_of_order_is_decided_in_this_method": true, "net_moment_μB_per_formula_unit": 30.0, "dimensions_of_bonding": 3, "is_polar": false, "nearest_neighbours_Å": {"Mn–O": 1.93, "La–O": 2.64, "Ag–O": 2.85}, "neighbours": {"Ag": "12 O at 2.85 Å [AgO₁₂ cuboctahedron]", "La1 and La2": "12 O at 2.64 to 2.74 Å [LaO₁₂ cuboctahedron]", "La3": "12 O (8 at 2.75 and 4 at 2.76 Å) [LaO₁₂ cuboctahedron]", "Mn": "6 O (3 at 1.93 and 3 at 1.95 Å) [MnO₆ octahedron, angles 88 to 95°]", "O1": "2 Mn at 1.93 Å (173° apart), 3 La (1 at 2.64 and 2 at 2.75 Å) and 1 Ag at 2.85 Å", "O2": "2 Mn at 1.95 Å (178° apart) and 4 La (1 at 2.72, 2 at 2.74 and 1 at 2.76 Å)"}, "shortest_distances_of_other_pairs_Å": {"Ag–Mn": 3.34, "La–Mn": 3.35, "Mn–Mn": 3.86, "Ag–La": 3.88, "La–La": 3.88}, "lowest_mixture_of_other_formulas": [{"formula": "La14Mn13O42", "space_group": "R-3", "share_of_atoms": 0.431, "formation_energy_eV_per_atom": -3.005, "structure_is_from": "the Materials Project"}, {"formula": "LaMn2O5", "space_group": "Pbam", "share_of_atoms": 0.3, "formation_energy_eV_per_atom": -2.631, "structure_is_from": "the Materials Project"}, {"formula": "La8Mn7O24", "space_group": "P-1", "share_of_atoms": 0.244, "formation_energy_eV_per_atom": -2.999, "structure_is_from": "the Materials Project"}, {"formula": "Ag", "share_of_atoms": 0.025}], "energy_above_that_mixture_meV_per_atom": 27, "lower_form_from_the_search_of_magnetic_orders": {"space_group": "P4/mmm", "cell": {"a": 7.788, "c": 7.729}, "sites": [["Ag", "1a", 0, 0, 0], ["La", "1b", 0, 0, 0.5], ["La", "1c", 0.5, 0.5, 0], ["La", "1d", 0.5, 0.5, 0.5], ["La", "2e", 0, 0.5, 0.5], ["La", "2f", 0, 0.5, 0], ["Mn", "8r", 0.2485, 0.2485, 0.2485], ["O", "4j", 0.2758, 0.2758, 0], ["O", "4k", 0.2296, 0.2296, 0.5], ["O", "8s", 0.2632, 0, 0.2383], ["O", "8t", 0.2523, 0.5, 0.2726]]}}, "notes_on_the_results": {"notes": ["A learned potential took the relaxation's first steps, and DFT finished it. Its relaxation looked for no distortion of lower symmetry, except any that an order of spins or orbitals brings. A separate calculation of its harmonic phonons, in the same method, gave an imaginary mode. That may mean that the crystal would distort at 0 K, but in a metal or a magnet it can also be only an error of that calculation. These values are for the structure as given.", "Through its 12 O, Ag shares faces with 6 La and 8 Mn, and corners with 12 La. Through its 12 O, La1 shares faces with 6 La and 8 Mn, and corners with 12 La. Through its 12 O, La2 shares faces with 6 La and 8 Mn, and corners with 4 Ag and 8 La. Through its 12 O, La3 shares faces with 2 Ag, 4 La and 8 Mn, and corners with 12 La. Through its 6 O, Mn shares faces with 1 Ag and 7 La, and corners with 6 Mn (Mn–O–Mn 173 to 178°).", "The search of magnetic orders also led to another form, with space group P4/mmm and 11.72 Å³ per atom, which is 3 meV per atom lower. That form is ferromagnetic, with moments of up to 3.28 μB within atomic spheres.", "Neighbours in that form: Ag has 12 O (8 at 2.76 and 4 at 3.04 Å) [AgO₁₂ cuboctahedron]. La1 has 12 O (4 at 2.53 and 8 at 2.88 Å) [LaO₁₂ cuboctahedron]. La2 has 12 O (4 at 2.47 and 8 at 2.86 Å) [LaO₁₂ cuboctahedron]. La3 has 12 O (8 at 2.61 and 4 at 2.98 Å) [LaO₁₂ cuboctahedron]. La4 has 12 O (4 at 2.64, 4 at 2.74 and 4 at 2.76 Å) [LaO₁₂ cuboctahedron]. La5 has 12 O (4 at 2.61, 4 at 2.77 and 4 at 2.88 Å) [LaO₁₂ cuboctahedron]. Mn has 6 O (3 at 1.94, 1 at 1.95 and 2 at 1.97 Å) [MnO₆ octahedron, angles 88 to 97°]. O1 has 2 Mn at 1.94 Å (162° apart), 3 La (1 at 2.47 and 2 at 2.77 Å) and 1 Ag at 3.04 Å. O2 and O4 have 2 Mn at 1.95 to 1.97 Å (168 to 169° apart) and 4 La at 2.53 to 2.98 Å. O3 has 2 Mn at 1.94 Å (172° apart), 3 La (1 at 2.61, 1 at 2.74 and 1 at 2.88 Å) and 1 Ag at 2.76 Å. The shortest Ag–Mn distance is 3.34 Å, La–Mn 3.36 Å, Mn–Mn 3.84 Å, Ag–La 3.86 Å and La–La 3.86 Å.", "The other values and the later notes are of the crystal, and not of that form.", "The Mn ions lie on a symmetry axis and, by a rough count from the net moment, may have their d level partly filled, and no run started from a Jahn–Teller distortion that alternates from ion to ion. So r²SCAN+U could have missed a gap that needs such a distortion, or an order of the orbitals or charges.", "Occupations of the d shells' natural orbitals, out of 1 for each spin, with U = 1.7 eV on Mn: Mn, majority 0.99 × 3, 0.69 × 2 and minority 0.21 × 2, 0.09 × 2, 0.08.", "The electrons with a U may settle in several states, and this is the lowest that a search found in this cell.", "The crystal comes out as a metal with its U, which suits insulators: a U favours moments, and an order of charges or orbitals that would open a gap can be missed."]}, "run_times": {"relaxation_and_ground_state": ["The learned potential PET-OMat, first guess at the structure, which DFT may not use (40 atoms): 8 s on 4 vCPUs (Intel Xeon).", "r²SCAN+U single point, 18 runs (40 atoms, 3×3×3 k-mesh, spin-polarised): from 19 s (light settings) to 2.3 min on 4 vCPUs, summing to 23 min.", "r²SCAN+U single point, 14 runs (spin-polarised): from 10 s (40 atoms, 54 k-points, light settings) to 3.0 min (80 atoms, 100 k-points) on 16 vCPUs, summing to 11 min.", "r²SCAN+U search for the lowest filling of the orbitals, 3 runs (40 atoms, spin-polarised, light settings): from 45 s (2×2×2 k-mesh) to 14 min (8 k-points) on 4 vCPUs, summing to 24 min.", "r²SCAN+U relaxation, 6 runs (spin-polarised): from 27 s (40 atoms, 5×5×5 k-mesh, 5 steps) to 4.5 min (80 atoms, 75 k-points, 8 steps) on 16 vCPUs, summing to 14 min.", "r²SCAN+U single point (40 atoms, 54 k-points, spin-polarised, light settings): 33 s on 16 vCPUs (AMD EPYC).", "r²SCAN+U single point with band energies, 2 runs (40 atoms, 256 k-points, spin-polarised): 31 s (bands at 13 k-points) and 45 s (bands at 36 k-points) on 16 vCPUs (AMD EPYC).", "Together these used 10 vCPU-hours."]}}